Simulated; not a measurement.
{"formula": "BiSbO4", "space_group": "C2/c", "property": "relaxed structure and ground state", "method": {"name": "SCAN", "program": "VASP 6.6.1", "in_general": "The crystal is relaxed with density functional theory in VASP, a plane-wave PAW code, using SCAN, a meta-GGA functional, with spin. DFT starts from a learned potential's guess (PET-MAD or PET-OMat) where that lies near the starting structure, and from the starting structure too where the guess goes far. A few collinear magnetic orders are tried wherever a moment survives, and the relaxation keeps the starting symmetry unless such an order lowers it. All this is at 0 K, for perfectly ordered crystals, without zero-point energy, spin–orbit coupling, a Hubbard U or long-range dispersion forces. VASP gives the energies, forces and stresses, and our own optimiser moves the atoms and the cell, with the stress corrected for the finite cutoff.", "caveats": ["Spin–orbit coupling, which is left out, may narrow this gap. In our tests on 266 insulators with bismuth, pooled over methods from PBE and r²SCAN to hybrids and G₀W₀, it took 0.45 eV off the gap in the median, and up to 1.7."]}, "structure": {"cell": {"a": 12.023, "b": 4.907, "c": 5.494, "beta": 105.27}, "sites": [["Bi", "4e", 0, 0.2415, 0.25], ["Sb", "4c", 0.25, 0.25, 0], ["O", "8f", 0.0962, 0.092, 0.9623], ["O", "8f", 0.1867, 0.4575, 0.6796]], "relaxed_in": "SCAN", "starting_structure": "a measured one from the Crystallography Open Database", "before_relaxation": {"space_group": "C2/c", "cell": {"a": 12.029, "b": 4.878, "c": 5.452, "beta": 105.29}, "sites": [["Bi", "4e", 0, 0.2375, 0.25], ["Sb", "4c", 0.25, 0.25, 0], ["O", "8f", 0.095, 0.091, 0.966], ["O", "8f", 0.188, 0.458, 0.678]]}}, "values": {"volume_Å3_per_atom": 13.03, "density_g_per_cm3": 8.38, "formation_energy_eV_per_atom": -1.397, "band_gap_eV": 3.26, "least_direct_gap_eV": 3.33, "magnetic_order": "none"}, "measured": ["Measured at 293 K: a = 12.029 Å, b = 4.878 Å, c = 5.452 Å and β = 105.29° (Acta Chemica Scandinavica, 1995; COD 1558107). The relaxed volume is 1.3% larger. In the measured cell, the relaxed fractional coordinates put every atom within 0.03 Å of its measured place."], "notes_on_the_results": {"notes": ["Relaxed BiSbO₄: space group C2/c, 12 atoms in the primitive cell, 13.03 Å³ per atom, 8.38 g/cm³", "Neighbours: Bi has 8 O (4 at 2.16 to 2.31 and 4 at 2.80 to 2.99 Å) [2 more O at 3.56 Å]. Sb has 6 O (2 at 1.96 and 4 at 2.00 Å) [SbO₆ octahedron, angles 82 to 98°]. O1 has 1 Sb at 1.96 Å and 2 Bi at 2.16 and 2.31 Å. O2 has 2 Sb at 2.00 Å (134° apart) and 2 Bi at 2.80 and 2.99 Å. The shortest Bi–Sb distance is 3.62 Å, Bi–Bi 3.63 Å and Sb–Sb 3.68 Å.", "Formation energy: −1.397 eV per atom, from rhombohedral Bi (space group R-3m), rhombohedral Sb (space group R-3m) and O₂ molecules.", "Magnetism: no moments survive from a start with parallel spins.", "Band gap (SCAN): 3.26 eV, indirect, from Γ to the zone-boundary point k = (1, 0, 0). The least direct gap is 3.33 eV, at the zone-boundary point k = (1, 0, 0). Spin–orbit coupling, which is left out, may narrow this gap. In our tests on 266 insulators with bismuth, pooled over methods from PBE and r²SCAN to hybrids and G₀W₀, it took 0.45 eV off the gap in the median, and up to 1.7. Here k is in the reciprocal axes of the conventional cell."]}, "run_times": {"this_calculation": ["VASP, SCAN single point, 2 runs (12 atoms): 2.7 min (36 k-points, spin-polarised, light settings) and 4.3 min (128 k-points) on 4 vCPUs (AMD EPYC).", "The learned potential PET-OMat, finite-difference Hessian to precondition DFT's relaxation (12 atoms): 10 s on 4 vCPUs (AMD EPYC).", "VASP, SCAN relaxation (12 atoms, 36 k-points, 10 steps): 7.9 min on 16 vCPUs (AMD EPYC).", "VASP, SCAN single point with band energies (12 atoms, 60 k-points, bands at 166 k-points): 5.0 min on 16 vCPUs (AMD EPYC).", "Together these used 3.9 vCPU-hours."]}}